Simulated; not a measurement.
{"formula": "LaAgMgTe3", "space_group": "P2_1/m", "property": "effective masses", "method": {"name": "r²SCAN+rVV10 without spin–orbit coupling or phonons, as the bare bands' conductivity masses, averaged over each edge's carriers at 300 K", "program": "The DFT code and BoltzTraP2 26.3.1", "known_error": "In our tests against HSE06 with spin–orbit coupling, r²SCAN's mean masses were 8% off for the electrons of 12 semiconductors and 13% off for the holes of nine, which were mostly too light."}, "notes": ["A carrier's mass is the harmonic mean over directions.", "The distance to the next band is the least at one k-point, among the states within 0.1 eV of the edge.", "Spin–orbit coupling on its heavy atoms can change the masses markedly.", "Coordinates of k are in the reciprocal axes of the conventional cell.", "The remaining notes are on the crystal's structure and ground state.", "r²SCAN+rVV10 puts Cu's and Ag's filled d levels too high, so such a compound's gap is typically 0.6 to 1.1 eV too narrow, and can close.", "With spin–orbit coupling a gap in r²SCAN+rVV10 is usually too narrow, so it needn't be nearer the real one than the gap without."], "values": {"electron_mass_mₑ": 0.39, "electron_masses_by_direction_mₑ": {"along a": 0.2, "along b": 0.44, "normal to the ab plane": 2.2}, "electron_density_of_states_mass_mₑ": 0.62, "effective_density_of_conduction_states_at_300_K_per_cm3": 1.2e+19, "conduction_bottom_at": "zone-boundary point k = (0, 0, 0.5)", "distance_to_the_next_conduction_band_eV": 0.39, "hole_mass_mₑ": 0.65, "hole_masses_by_direction_mₑ": {"along b": 0.34, "at 3° from the normal to the bc plane": 0.99, "at 3° from c": 1.4}, "hole_density_of_states_mass_mₑ": 0.78, "effective_density_of_valence_states_at_300_K_per_cm3": 1.7e+19, "valence_top_at": "Γ", "distance_to_the_next_valence_band_eV": 0.01}, "structure": {"cell": {"a": 8.471, "b": 4.33, "c": 9.652, "beta": 103.38}, "sites": [["Ag", "2e", 0.0807, 0.25, 0.0793], ["La", "2e", 0.1935, 0.25, 0.749], ["Mg", "2e", 0.6661, 0.25, 0.6583], ["Te", "2e", 0.0952, 0.25, 0.3721], ["Te", "2e", 0.5727, 0.25, 0.3503], ["Te", "2e", 0.726, 0.25, 0.9812]], "relaxed_in": "r²SCAN+rVV10", "starting_structure": "a calculated one from the Alexandria database"}, "ground_state": {"method": "r²SCAN+rVV10", "program": "dft", "energy_above_hull_meV_per_atom": 30, "magnetic_order": "none"}, "run_times": {"this_property": ["r²SCAN+rVV10 single point with band energies, 6 runs (12 atoms, 72 k-points): from 13 s (bands at 48 k-points) to 32 s (bands at 320 k-points) on 16 vCPUs (AMD EPYC), summing to 2.2 min.", "BoltzTraP2, band interpolation and Boltzmann transport (12 atoms, 5 bands, 687 irreducible k-points): 24 s on 4 vCPUs (AMD EPYC).", "Together these used 38 vCPU-minutes."]}}